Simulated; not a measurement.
{"formula": "Ru2O5", "space_group": "C2/c", "property": "a calculation that gave no result", "of": {"calculation": "magnetocrystalline anisotropy", "settings": {"functional": "r2SCAN", "self-consistent": false}}, "method": {"name": "magnetocrystalline anisotropy, for the crystal as relaxed in r²SCAN", "program": "dft"}, "notes": ["The remaining notes are on the crystal's structure and ground state.", "Without a U, r²SCAN can turn an insulating oxide or halide with moments into a metal.", "r²SCAN can give a metal moments that are too large, or that the real one lacks, and can choose the wrong order."], "caution": "The crystal's structure or ground state is in some doubt; see the notes after the results.", "structure": {"cell": {"a": 12.233, "b": 4.71, "c": 5.26, "beta": 102.38}, "sites": [["Ru", "8f", 0.1407, 0.2443, 0.2817], ["O", "4e", 0, 0.413, 0.25], ["O", "8f", 0.1019, 0.0674, 0.9633], ["O", "8f", 0.201, 0.4179, 0.6335]], "relaxed_in": "r²SCAN", "starting_structure": "a calculated one from the Alexandria database"}, "ground_state": {"method": "r²SCAN", "program": "dft", "energy_above_hull_meV_per_atom": 0, "magnetic_order": "antiferromagnetic"}, "notes_on_the_results": {"notes": ["The anisotropy is not settled, since the spins' response to spin–orbit coupling could not be solved.", "The remaining notes are on the crystal's structure and ground state.", "The ground state leaves out spin–orbit coupling, which is strong on Ru, and can change or remove the moments, and with them the order and any gap."]}, "run_times": {"this_calculation": ["r²SCAN single point with force-theorem magnetic anisotropy, stopped by an error (14 atoms, 315 k-points, spin-polarised): 82 s on 16 vCPUs (AMD EPYC)."]}}